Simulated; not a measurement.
{"formula": "K3LiZn2F9", "space_group": "P-3m1", "property": "band gap", "method": {"name": "HSE06, without phonons or spin–orbit coupling", "program": "dft", "known_error": "In our tests HSE06 and r²SCAN disagreed on which magnets are half-metals, as on Co₂MnSi and Co₂FeSi, and we have no test of one spin's gap against measurement."}, "notes": ["HSE06 exaggerates a metal's splitting of the spins, and can make a half-metal of one that really has no such gap, or no moments.", "The calculation keeps the crystal's symmetry, so it could miss a gap that needs orbitals or charges to order, or atoms to pair.", "The remaining notes are on the crystal's structure and ground state.", "Without a U, r²SCAN can turn an insulating oxide or halide with moments into a metal.", "r²SCAN can give a metal moments that are too large, or that the real one lacks, and can choose the wrong order."], "caution": "The crystal's structure or ground state is in some doubt; see the notes after the results.", "values": {"band_gap_eV": 0.0, "gap_of_one_spin_eV": 8.29, "sizes_of_the_largest_moments_within_atomic_spheres_μB": {"Zn": 0.14, "F": 0.1}}, "structure": {"cell": {"a": 5.632, "c": 6.935}, "sites": [["K", "1a", 0, 0, 0], ["K", "2d", "1/3", "2/3", 0.3461], ["Li", "1b", 0, 0, 0.5], ["Zn", "2d", "1/3", "2/3", 0.8289], ["F", "3e", 0.5, 0, 0], ["F", "6i", 0.1681, 0.8319, 0.6741]], "relaxed_in": "r²SCAN", "starting_structure": "a calculated one from the Alexandria database"}, "ground_state": {"method": "r²SCAN", "program": "dft", "energy_above_hull_meV_per_atom": 0, "band_gap_eV": 0.0, "magnetic_order": "ferromagnetic", "kind_of_order_is_decided_in_this_method": false}, "notes_on_the_results": {"notes": ["It is a half-metal in HSE06: the majority spin has a gap of 8.29 eV, with the Fermi level about 0.8 eV above the gap's lower edge.", "In r²SCAN it is a half-metal too.", "The remaining notes are on the crystal's structure and ground state.", "The magnetic order is undecided, since the lowest states are too close to rank with confidence.", "The Zn ions lie on a symmetry axis and, by a rough count from the net moment, may have their d level partly filled, and no run started from a Jahn–Teller distortion that alternates from ion to ion. So r²SCAN could have missed a gap that needs such a distortion, or an order of the orbitals or charges.", "The ground state's Fermi level lies about 0.2 eV below a gap of about 6.2 eV, with 1 hole between them for every 15 atoms."]}, "run_times": {"this_property": ["HSE06 single point with band energies (15 atoms, 100 k-points, bands at 7 k-points, spin-polarised): 72 s on 16 vCPUs (AMD EPYC)."]}}